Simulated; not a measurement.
{"formula": "Ba2CaAg6", "space_group": "P6/mmm", "property": "orbital make-up of the electronic states", "method": {"name": "r²SCAN, with Löwdin's projections of the states", "program": "our DFT code", "known_error": "In our tests on 61 crystals, our DFT code and VASP agreed within 0.05 eV on a centre and 1 point on a share nine times in ten, but another choice of orbitals often changes a share by 10 to 60% of itself, and typically moves a centre by 0.1 eV, or by 0.3 for an early metal's d and 0.7 for a metal's p."}, "notes": ["Our DFT code projects the states on free atoms' orbitals, made orthogonal by Löwdin's method, and our own script averages over energy, so counts and shares are approximate.", "A shell's centre is the mean energy of the middle 80% of its filled states, over all its element's atoms, and its marks are the means around their 10% and 90% points. Its count includes its share of the bonds, so a formally empty shell has one too.", "Energies are from the Fermi level, and states are counted down to −12 eV, or −17 for Ba 5p. A shell may have gaps between its marks, so its centre is a mean and needn't be a level. Weight in a distant band can pull a mark far out, and the centre too.", "Densities of states are of both spins, and are converged to about 5%, except beside narrow peaks and in dips. Those at the Fermi level are averaged over about 0.1 eV, so beside a steep edge they take in its tail.", "The empty d shells of Ba and Ca are projected on for the shares, and not for the counts.", "The d shells of Ba and Ca are wide enough to take in part of the neighbours' states, so their weight at the Fermi level can be too high.", "These states are calculated without spin–orbit coupling, which would split Ba 5p."], "caution": "Some of these results are doubtful; see the notes after them.", "values": {"filled_shells": {"Ba 5p": {"electrons_per_atom": 6.0, "centre_eV": -14.04, "lower_mark_eV": -14.2, "upper_mark_eV": -13.9}, "Ag 4d": {"electrons_per_atom": 9.9, "centre_eV": -4.9, "lower_mark_eV": -5.7, "upper_mark_eV": -4.1}}, "states_at_the_fermi_level_per_eV_per_atom": 0.34, "mean_states_per_eV_per_atom_in_ranges_from_the_fermi_level": {"−1.5 to 0 eV": 0.31, "−0.3 to 0 eV": 0.33, "0 to 0.3 eV": 0.38, "0 to 1.5 eV": 0.66}, "shares_at_the_fermi_level_percent": {"Ba 5d": 33, "Ca 3d": 9, "Ag 4d": 4, "the rest": 54}, "states_at_the_fermi_level_per_eV_per_atom_of_its_element": {"Ba 5d": 0.5, "Ca 3d": 0.28, "Ag 4d": 0.022}}, "structure": {"cell": {"a": 8.329, "c": 4.156}, "sites": [["Ba", "2c", "1/3", "2/3", 0], ["Ca", "1a", 0, 0, 0], ["Ag", "6k", 0.3285, 0, 0.5]], "relaxed_in": "r²SCAN", "starting_structure": "a calculated one from the Alexandria database"}, "ground_state": {"method": "r²SCAN", "program": "our DFT code", "energy_above_hull_meV_per_atom": 41, "magnetic_order": "none"}, "notes_on_the_results": {"notes": ["Within 1.5 eV of the Fermi level the density of states, per eV and atom and averaged over about 0.1 eV, is highest (0.99) at the upper end of that range. Within 1.5 eV of the Fermi level it is lowest (0.28) at −0.65 eV.", "The rest of the states lies in shells that aren't named, such as most elements' outer s, or in no orbital, as between the atoms. At the Fermi level it is so large that the named shells are a poor description. Most metals' empty p shells aren't projected on, so their neighbours' counts and shares take in part of that weight."]}, "run_times": {"this_property": ["Our DFT code, r²SCAN single point with density of states, 2 runs (9 atoms, 225 k-points, 1,296-point k-mesh for the density of states): 16 to 18 s each on 16 vCPUs (AMD EPYC).", "Of these, the runs added for the analysis of the shells (methods run: r²SCAN) used 4.3 vCPU-minutes.", "Of these, the runs added for the analysis of the Fermi level (methods run: r²SCAN) used 4.8 vCPU-minutes.", "A calculation may also rest on runs that weren't added for it."]}}